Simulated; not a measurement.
{"formula": "BaCoOS", "space_group": "Cmcm", "property": "magnetic ground state among collinear orders", "method": {"name": "r²SCAN", "program": "dft", "known_error": "On insulators without a U in our tests, it told rightly whether a magnet has a net moment or is an antiferromagnet in 124 of 135, missed measured ordered moments by 0.4 μB on average, and gave an order to 9 of 22 that really have none. Its competing phases and elements may have used one too. Put on one zero, their energies agreed within 0.13 meV per atom in nine of ten, but about one magnetic run in fifty ended in another state."}, "notes": ["The moments are spins alone, and a site's is that within a sphere whose radius is about 0.4 of its atom's shortest bond.", "r²SCAN puts the magnetic metals Cr, Fe and Co too low in energy beside many of their compounds, so this crystal's energy above the hull may be too high."], "caution": "Some of these results are doubtful; see the notes after them.", "values": {"magnetic_order": "antiferromagnetic", "kind_of_order_is_decided_in_this_method": true, "net_moment_μB_per_formula_unit": 0.0, "site_moments_μB": {"Co": [2.19, -2.19]}, "list_of_orders": [{"order": "the ground state's order (spins opposed in all of the Co–Co pairs at 3.88 Å, all at 3.96 Å and half at 5.40 Å)", "energy_meV_per_magnetic_atom": -121}, {"order": "spins opposed in all of the Co–Co pairs at 3.88 Å, none at 3.96 Å and all at 5.40 Å", "energy_meV_per_magnetic_atom": -102}, {"order": "spins opposed in all of the Co–Co pairs at 3.88 Å, none at 3.96 Å and none at 5.40 Å", "energy_meV_per_magnetic_atom": -99}, {"order": "spins opposed in half of the Co–Co pairs at 3.88 Å, all at 3.96 Å and half at 5.40 Å", "energy_meV_per_magnetic_atom": -76}, {"order": "parallel spins", "energy_meV_per_magnetic_atom": 0}]}, "structure": {"cell": {"a": 3.961, "b": 12.708, "c": 6.089}, "sites": [["Ba", "4c", 0, 0.386, 0.25], ["Co", "4c", 0, 0.0939, 0.25], ["O", "4a", 0, 0, 0], ["S", "4c", 0, 0.6874, 0.25]], "relaxed_in": "r²SCAN", "starting_structure": "a calculated one from the Materials Project"}, "measured": ["The measured magnetic order is antiferromagnetic, at 100 K, by neutron diffraction, on a single crystal (Song et al., arXiv:1911.03076, 2019).", "The measured ordered moment of its Co atoms is 2.75 μB, at 3.5 K, by neutron diffraction, on a powder (Salter et al., Inorganic Chemistry, 2016).", "A real order can be non-collinear, or repeat over a longer distance than any of the few arrangements that are calculated.", "An ordered moment that is measured by neutrons includes the orbital part, and in an antiferromagnet is lowered by zero-point fluctuations of the spins, while a calculated one is the spin within a sphere."], "ground_state": {"method": "r²SCAN", "program": "dft", "energy_above_hull_meV_per_atom": 15}, "notes_on_the_results": {"notes": ["By their coarse meshes of k-points, the list's energies can be several meV off.", "Spins are opposed in all of the Co–Co pairs at 3.87 Å and in all at 3.96 Å. The spins form alternating (112) layers, 2.4 Å apart. The pairs that O bridges at over 140° are Co–O–Co at 3.87 Å (180°), all opposed.", "This is the lowest state found from ten collinear starts. The list's distances and energies, per Co, are from rougher runs with fewer k-points, on the structure relaxed from parallel spins. With the two compared states relaxed and with the full k-points, this state lies 124 meV per Co below parallel spins. The list leaves out further states, from −53 up.", "Without a U, the gap in r²SCAN of a compound with moments on an open d shell can be several times too narrow."]}}